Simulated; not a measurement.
{"formula": "La2Si2O7", "space_group": "P2_1/c", "property": "band gap under pressure", "method": {"name": "r²SCAN, from cells of slightly less and more volume with the shape and atoms relaxed, at 0 K", "program": "dft", "known_error": "In our tests of r²SCAN on nine mostly stiff crystals without moments, the gap's dE/d ln V was on average 1.0 eV from the measured one and its dE/dP 7 meV per GPa, though a soft crystal's error per GPa can be many times that."}, "notes": ["The remaining notes are on the crystal's structure and ground state.", "A crystal with this formula and space group has been made, but this one began from another, predicted structure, and needn't have the same arrangement of atoms.", "The gap in r²SCAN is typically 20 to 30% too narrow, by our tests."], "caution": "The crystal's structure or ground state is in some doubt; see the notes after the results.", "values": {"gap_slope_with_pressure_meV_per_GPa": 28.7, "gap_slope_with_log_volume_eV": -3.18, "least_direct_gap_slope_with_log_volume_eV": -2.57, "hydrostatic_bulk_modulus_GPa": 111}, "structure": {"cell": {"a": 4.713, "b": 11.574, "c": 5.885, "beta": 95.57}, "sites": [["La", "4e", 0.3769, 0.1478, 0.5942], ["Si", "4e", 0.1382, 0.6086, 0.3656], ["O", "2a", 0, 0, 0], ["O", "4e", 0.1194, 0.1938, 0.2323], ["O", "4e", 0.2839, 0.5556, 0.1463], ["O", "4e", 0.3681, 0.6773, 0.5384]], "relaxed_in": "r²SCAN", "starting_structure": "a calculated one from the Open Quantum Materials Database"}, "ground_state": {"method": "r²SCAN", "program": "dft", "energy_above_hull_meV_per_atom": 57, "band_gap_eV": 5.15, "magnetic_order": "none"}, "notes_on_the_results": {"notes": ["With 2% less and more volume (steps of 0.02 in ln V), and the shape and atoms relaxed, the pressure changes by +2.26 and −2.18 GPa, which is a bulk modulus of 111 GPa. Each 1% of volume changes a by 0.56%, b by 0.05% and c by 0.40%, and the angles too.", "The r²SCAN gap changes by +62 meV when squeezed and by −65 meV when stretched, so dE/d ln V is −3.18 eV and dE/dP is 28.7 meV per GPa.", "The least direct gap changes by +48 meV when squeezed and by −55 meV when stretched, so its dE/d ln V is −2.57 eV and its dE/dP is 23.2 meV per GPa.", "The remaining notes are on the crystal's structure and ground state.", "The crystal lies 57 meV per atom above another structure of this formula, in space group P4_1."]}, "run_times": {"this_property": ["r²SCAN relaxation in a fixed cell, 9 runs (22 atoms, 120 k-points): from 13 s (4 steps) to 26 s (5 steps) on 16 vCPUs (AMD EPYC), summing to 2.8 min.", "r²SCAN single point with band energies, 3 runs (22 atoms, 30 k-points, bands at 48 k-points): 8 to 10 s each on 16 vCPUs (AMD EPYC), summing to 26 s.", "Together these used 52 vCPU-minutes."]}}